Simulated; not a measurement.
{"series": "Guests making the same hops into vacancies of amorphous Pd₈₀Si₂₀, in which only the guest changes", "guest": "Ga", "host": "amorphous Pd₈₀Si₂₀", "what": "One Ga atom on a site of Pd, hopping into a vacancy of that site's element beside it. A real glass needn't diffuse by vacancies, which can close up, above all when it's warm.", "method": "Plane-wave PAW DFT in our DFT code, in neutral cells at the host's own lattice, with a Gaussian smearing of 0.1 eV and no vibrational terms. r²SCAN relaxed the atoms to about 0.025 eV/Å, and ran climbing-image elastic bands to 0.06, at the one k-point (¼, ¼, ¼) and without the program's default test that a top has only one unstable direction. Its energies are single points with a search for lower electronic states, on a shifted 2×2×2 mesh, with a smooth cutoff centred on 510 eV, and are extrapolated to no smearing. PBEsol and RPBE have the same structures, scaled to the host's volume in that functional, with no relaxation or search of their own, so a very low barrier can come out negative. They start from r²SCAN's state, or for a foreign guest from V to Ni afresh, with a moment on it.", "search": "The learned potential PET-MAD-S 1.6 tried 24 random vacancies, each with up to three of its nearest like atoms. 17 stayed open at both ends of a hop with a barrier, and each took its easiest such hop. r²SCAN ran 12 of them for the host's own atom, and these are among those that it confirmed. So they aren't a fair sample of all its sites, and probably favour that atom over a guest. A guest starts from that atom's band. The potential also relaxed three bowed paths for it, and r²SCAN ran the lowest that went another way, if that was about as low. Other neighbours' hops, and the vacancy's way back round the guest, weren't tried.", "definitions": "The substitution energy is that of exchanging a host atom for the guest, with both elements as reservoirs. It and the binding count from any lower state to which the host relaxed once its atom was put back (host_settled_by_eV). A vacancy's formation energy is against its own element too. The binding is positive where the guest makes the vacancy cheaper to form. The barrier is the path's top over its start. The activation over the host's own atom is the guest's barrier, less that atom's on the same hop and less the binding. An element's reference is its crystal, relaxed in each functional: orthorhombic (α) Ga; face-centred cubic Pd (μB an atom: 0.4 in r²SCAN, 0.2 in PBEsol, 0.4 in RPBE, though the real metal is no magnet). A rate is (kT/h) exp(−barrier/kT), with that prefactor assumed, for a guest that is already at the start. It ignores the hop back, and so is no rate of diffusion. Neighbours lie within 0.45 Å of the sum of the two covalent radii. Charges and volumes are Bader's, and are null where the program warned of unstable basins at or beside the guest, and for Be, whose charges proved erratic. Moments are Hirshfeld's, and in a host that is otherwise no magnet a small one on the cell alone may be an artefact. atoms_near lists those within 3.6 Å of the guest, by their x, y and z from it in Å. band is at the one k-point, and gives each image's distance of the guest from its start in Å, and its energy in eV. Of the other bands, an unfinished one was usually stopped as too high, so its top is no saddle, and one to no well ends under 0.05 eV below its top. band's_warnings are the program's own codes. estimated_change_at_a_relaxed_volume_eV comes from the pressures and the bulk modulus, and isn't included in any value.", "lab_check": "This missed its check. In 16 cases in Pd–Cu–Si and Fe–Ni–B glasses, changes between guests in the main method's mean activation over the host's own atom were set against those in measured activation energies of diffusion (as tabulated by Faupel et al., Rev. Mod. Phys., 2003). They were off by a mean of 0.92 eV, or 105% of their measured size, and 20 of the 45 over 0.3 eV had the right sign. No barrier, binding, substitution energy or vacancy's energy was checked by itself.", "known_errors": "Sites differ, and one guest's barriers in one host scatter by a median 60% of their mean. A missed path leaves a barrier too high. Twice as many bowed paths from another seed moved 48 barriers by a mean of 0.000 eV (0.0% of their mean size). Going from the one k-point to the mesh moved 1309 barriers of voids and vacancies by a mean of 0.05 eV (5% of their mean size), and a 3×3×3 mesh then moved 16 voids' barriers by a mean of 0.02 eV (1% of their mean size). VASP's r²SCAN, on the same structures, differed from 23 barriers by a mean of 0.005 eV (0.5% of their mean size). The test of a top's order left 13 voids' barriers unchanged, 12 of them in metallic glasses. Three more, in trial cells of nitrides, gave no comparison, as the repeat found a lower start. No larger cell was tried.", "the_host": {"cells": "3 periodic cells with no surface, chosen from four or five for a low energy and no strong Bragg peak, though so small a cell can be partly ordered or demixed. Learned potentials quenched them from the melt (NEP89, under 1 GPa, at about 2 and 8 K/ps). The learned PET-MAD-S 1.6 annealed each briefly and kept whichever of 490 or more local disturbances, swaps of unlike atoms among them, lowered it, and r²SCAN relaxed it to about zero stress. Such a glass can still settle further, and a deposited film can be more porous, less pure or crystalline.", "atoms_in_a_cell": {"Pd": 80, "Si": 20}, "in_r²SCAN_without_spin": {"density_g_cm3": 10.2, "one_cell's_rough_bulk_modulus_GPa": 170, "states_at_the_Fermi_level_per_eV_and_atom": 0.42, "mean_Bader_charges_e": {"Pd": -0.27, "Si": 1.08}}}, "over_the_hops": {"on_Pd_sites": {"substitution_energy_eV": {"count": 4, "mean": {"r²SCAN": -0.26, "PBEsol": -0.35, "RPBE": -0.29}, "r²SCAN's_range": [-0.66, 0.37], "r²SCAN's_standard_error": 0.23, "methods'_agreement_beyond_0.05_eV": {"on_each_member's_sign": {"agree": 4, "disagree": 0}, "on_each_pair's_order": {"agree": 6, "disagree": 0}}}, "binding_to_the_vacancy_eV": {"count": 1, "mean": {"r²SCAN": 0.02, "PBEsol": -0.07, "RPBE": 0.04}, "methods'_agreement_beyond_0.05_eV": {"on_each_member's_sign": {"agree": 0, "disagree": 0, "too_close_to_tell": 1}}}, "barrier_eV": {"count": 1, "mean": {"r²SCAN": 0.26, "PBEsol": 0.18, "RPBE": 0.21}, "methods'_agreement_beyond_0.05_eV": {"on_each_member's_sign": {"agree": 1, "disagree": 0}}}, "activation_over_the_host's_own_atom_eV": {"count": 1, "mean": {"r²SCAN": -0.08, "PBEsol": 0.15, "RPBE": -0.15}, "methods'_agreement_beyond_0.05_eV": {"on_each_member's_sign": {"agree": 0, "disagree": 1}}}}}, "hops": [{"hop": 1, "cell": 1, "between_sites_of": "Pd", "no_barrier": "The guest hardly rests at its start, as its path rises by under 0.05 eV, on the band or in the single points.", "no_binding": "The guest's places with and without the vacancy are 1.1 Å apart, so the difference between two sites might count as binding.", "doubts": ["Some of these results are doubtful; see the notes after them."], "substitution_energy_eV": {"r²SCAN": -0.55, "PBEsol": -0.62, "RPBE": -0.55}, "barrier_of_the_host's_own_atom_eV": {"r²SCAN": 0.18, "PBEsol": 0.19, "RPBE": 0.17}, "vacancy's_formation_energy_with_no_guest_eV": {"PBEsol": 1.27, "RPBE": 0.98}, "in_r²SCAN": {"with_no_vacancy": {"distance_from_the_site_Å": 0.5, "neighbours": {"Pd": {"count": 8, "shortest_Å": 2.54, "mean_Å": 2.64}, "Si": {"count": 1, "shortest_Å": 2.6, "mean_Å": 2.6}}, "charge_e": 0.65, "volume_Å³": 12.0, "moment_μB": 0.0}, "at_the_start": {"neighbours": {"Pd": {"count": 7, "shortest_Å": 2.46, "mean_Å": 2.64}}, "charge_e": 0.68, "volume_Å³": 13.8, "moment_μB": 0.0, "atoms_near": "Pd -0.85 2.19 0.73; Pd -0.07 -2.39 -0.75; Pd 1.30 -1.55 1.53; Pd -0.21 -0.27 -2.62; Pd 0.91 2.08 -1.49; Pd -0.29 0.34 2.71; Pd -1.56 -1.91 1.49; Si -1.49 2.17 -1.59; Si 3.04 -0.66 0.02; Pd 2.68 0.11 -2.18"}}, "notes_on_the_results": {"doubts": ["At the start, a host atom lies over 1 Å from its place in the hop of the host's own atom."]}}, {"hop": 2, "cell": 1, "between_sites_of": "Pd", "doubts": ["Some of these results are doubtful; see the notes after them."], "barrier_eV": {"r²SCAN": 0.26, "PBEsol": 0.18, "RPBE": 0.21}, "end_over_start_eV": {"r²SCAN": 0.21, "PBEsol": 0.14, "RPBE": 0.2}, "substitution_energy_eV": {"r²SCAN": -0.66, "PBEsol": -0.74, "RPBE": -0.67}, "binding_to_the_vacancy_eV": {"r²SCAN": 0.02, "PBEsol": -0.07, "RPBE": 0.04}, "activation_over_the_host's_own_atom_eV": {"r²SCAN": -0.08, "PBEsol": 0.15, "RPBE": -0.15}, "barrier_of_the_host's_own_atom_eV": {"r²SCAN": 0.32, "PBEsol": 0.11, "RPBE": 0.32}, "vacancy's_formation_energy_with_no_guest_eV": {"r²SCAN": 1.43, "PBEsol": 1.51, "RPBE": 1.29}, "log10_of_the_hop's_rate_per_s": {"100 °C": {"r²SCAN": 9.4, "PBEsol": 10.4, "RPBE": 10.1, "spread": 1.0}, "400 °C": {"r²SCAN": 11.2, "PBEsol": 11.8, "RPBE": 11.6, "spread": 0.6}}, "in_r²SCAN": {"with_no_vacancy": {"distance_from_the_site_Å": 0.4, "neighbours": {"Pd": {"count": 10, "shortest_Å": 2.51, "mean_Å": 2.73}}, "charge_e": 0.67, "volume_Å³": 12.2, "moment_μB": 0.0}, "at_the_start": {"neighbours": {"Pd": {"count": 8, "shortest_Å": 2.53, "mean_Å": 2.65}}, "charge_e": 0.67, "volume_Å³": 13.4, "moment_μB": 0.0, "atoms_near": "Pd -0.66 -1.94 1.47; Pd 2.46 0.62 0.22; Pd -1.66 1.78 -0.79; Pd 0.63 0.24 2.48; Pd 1.31 -0.64 -2.20; Pd 1.85 -2.01 0.29; Pd 0.73 2.52 0.95; Pd 1.11 2.01 -1.67; Si -0.64 0.70 -2.77; Si -0.01 -3.28 -0.43; Pd -2.76 -0.47 -2.07; Pd -0.83 -2.36 -2.49; Si -0.76 2.17 2.69"}, "at_the_top": {"neighbours": {"Pd": {"count": 5, "shortest_Å": 2.43, "mean_Å": 2.62}}, "charge_e": 0.67, "volume_Å³": 14.8, "moment_μB": 0.0, "atoms_near": "Pd 0.38 -1.89 1.48; Pd -0.70 2.15 -1.04; Pd 1.47 0.52 2.12; Pd -1.50 -2.27 -0.43; Pd -1.70 -0.15 -2.23; Si 0.94 -3.01 -0.67; Si 0.36 1.10 -3.01; Pd 2.77 -1.70 0.07; Pd -1.61 -0.24 2.84; Si -2.97 1.24 -0.65; Pd 2.25 -0.30 -2.46; Pd 3.26 0.88 -0.04; Pd 1.73 2.87 0.72; Si 0.17 2.45 2.41; Pd 0.16 -2.13 -2.78"}, "moving_most_across_the_top": "the guest", "at_the_end": {"neighbours": {"Pd": {"count": 6, "shortest_Å": 2.45, "mean_Å": 2.66}}, "charge_e": 0.65, "volume_Å³": 14.7, "moment_μB": 0.0}, "jump_Å": 1.78, "neighbours_left_behind": 5, "other_atoms_that_moved_over_1_Å": [], "band": [[0.0, 0.0], [0.1, 0.0], [0.1, 0.02], [0.4, 0.1], [0.6, 0.15], [0.7, 0.21], [1.0, 0.27], [1.4, 0.23], [1.6, 0.2], [1.8, 0.19]], "moved_with_spin": false, "rise_in_the_cell's_pressure_from_start_to_top_GPa": -0.15, "estimated_change_at_a_relaxed_volume_eV": {"barrier": 0.0}}, "notes_on_the_results": {"doubts": ["The end lies under 0.05 eV below the top, on the band or in the single points, so the guest may fall straight back."]}}, {"hop": 3, "cell": 2, "between_sites_of": "Pd", "no_barrier": "The guest hardly rests at its start, as its path rises by under 0.05 eV, on the band or in the single points.", "no_binding": "The pair falls from its start with hardly any barrier, so that is no resting place.", "substitution_energy_eV": {"r²SCAN": -0.21, "PBEsol": -0.28, "RPBE": -0.24}, "barrier_of_the_host's_own_atom_eV": {"r²SCAN": 0.32, "PBEsol": 0.37, "RPBE": 0.31}, "vacancy's_formation_energy_with_no_guest_eV": {"r²SCAN": 1.72, "PBEsol": 1.92, "RPBE": 1.55}, "in_r²SCAN": {"with_no_vacancy": {"distance_from_the_site_Å": 0.2, "neighbours": {"Pd": {"count": 10, "shortest_Å": 2.49, "mean_Å": 2.74}, "Si": {"count": 2, "shortest_Å": 2.71, "mean_Å": 2.74}}, "charge_e": 0.69, "volume_Å³": 11.5, "moment_μB": 0.0}, "at_the_start": {"neighbours": {"Pd": {"count": 7, "shortest_Å": 2.47, "mean_Å": 2.65}, "Si": {"count": 1, "shortest_Å": 2.67, "mean_Å": 2.67}}, "charge_e": 0.68, "volume_Å³": 12.8, "moment_μB": 0.0, "atoms_near": "Pd 0.50 0.76 -2.30; Pd -1.95 -0.33 -1.64; Pd -0.05 -1.02 2.37; Pd 2.09 -1.13 -1.14; Si 1.83 -1.64 1.06; Pd -2.40 -0.64 1.03; Pd 0.71 2.42 1.16; Si -1.27 1.22 2.19; Pd -1.69 2.28 -0.08; Si 0.51 2.81 -1.19; Pd 2.66 1.50 -0.63; Pd 2.44 0.45 2.14; Si -1.53 -2.83 1.30"}}}, {"hop": 4, "cell": 3, "between_sites_of": "Pd", "no_barrier": "The guest hardly rests at its start, as its path rises by under 0.05 eV, on the band or in the single points.", "no_binding": "The pair falls from its start with hardly any barrier, so that is no resting place.", "substitution_energy_eV": {"r²SCAN": 0.37, "PBEsol": 0.24, "RPBE": 0.32}, "barrier_of_the_host's_own_atom_eV": {"r²SCAN": 0.45, "PBEsol": 0.36, "RPBE": 0.44}, "vacancy's_formation_energy_with_no_guest_eV": {"r²SCAN": 1.2, "PBEsol": 1.44, "RPBE": 1.07}, "in_r²SCAN": {"with_no_vacancy": {"distance_from_the_site_Å": 0.4, "neighbours": {"Pd": {"count": 7, "shortest_Å": 2.52, "mean_Å": 2.62}, "Si": {"count": 3, "shortest_Å": 2.65, "mean_Å": 2.68}}, "charge_e": 0.6, "volume_Å³": 11.6, "moment_μB": 0.0}, "at_the_start": {"neighbours": {"Pd": {"count": 7, "shortest_Å": 2.48, "mean_Å": 2.69}, "Si": {"count": 1, "shortest_Å": 2.73, "mean_Å": 2.73}}, "charge_e": 0.61, "volume_Å³": 13.2, "moment_μB": 0.0, "atoms_near": "Pd -0.45 -0.85 2.28; Pd 2.11 0.88 -1.05; Pd 0.22 -0.86 -2.47; Pd 1.75 1.16 1.67; Si -0.96 1.22 -2.24; Pd -0.09 2.68 -0.52; Pd -2.34 -0.85 -1.25; Si -2.49 -0.04 1.27; Si 1.81 -1.34 1.92; Pd 2.11 -2.05 -0.66; Pd -1.02 2.15 1.99; Pd -2.79 1.87 -0.51"}}}], "run_times": ["r²SCAN relaxations and elastic bands in our DFT code, for a hop into a vacancy, 4 runs (99 atoms): 26 to 36 s each on one H200.", "searches for lower electronic states, and single points in r²SCAN, PBEsol and RPBE, in our DFT code, 4 runs (99 atoms): 2,471 to 2,570 s each on 16 vCPUs (AMD EPYC, Intel Xeon).", "a search for paths on the learned potential PET-MAD-S 1.6, 4 runs (99 atoms): 189 to 812 s each on 4 vCPUs (AMD EPYC, Intel Xeon).", "r²SCAN relaxations and elastic bands in our DFT code, for a hop into a vacancy, 4 runs (99 atoms): 32 to 47 s each on one H100.", "searches for lower electronic states, and single points in r²SCAN, PBEsol and RPBE, in our DFT code, 9 runs (99 to 100 atoms): 31 to 112 s each on one H100.", "r²SCAN relaxations in our DFT code, of a guest on the host's site, 4 runs (100 atoms): 121 to 224 s each on 8 vCPUs (AMD EPYC 9755).", "r²SCAN relaxation of an element's crystal in our DFT code, 2 runs (1 to 4 atoms): 9 to 23 s each on 8 vCPUs (AMD EPYC).", "PBEsol relaxation of an element's crystal in our DFT code, 2 runs (1 to 4 atoms): 9 to 18 s each on 8 vCPUs (AMD EPYC).", "RPBE relaxation of an element's crystal in our DFT code, 2 runs (1 to 4 atoms): 8 to 18 s each on 8 vCPUs (AMD EPYC).", "searches for lower electronic states, and single points in r²SCAN, PBEsol and RPBE, in our DFT code, 2 runs (100 atoms): 31 to 34 s each on one H200."]}